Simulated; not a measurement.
{"formula": "NpPuN3", "space_group": "C2/m", "property": "Bader charges", "method": {"name": "r²SCAN, with Bader's analysis of the density", "program": "our DFT code", "known_error": "In our tests on over 100 crystals, our DFT code's and VASP's mean charges of an element differed by 0.01 e in the median, and by about 0.3 e at most, in perchlorates, where our DFT code's match a calculation with all the electrons."}, "notes": ["Sites are numbered by element in the order of the structure's list, and are given only where an element's atoms differ by 0.05 e or more.", "A Bader charge is not an oxidation state: in a salt it's usually smaller, and in an alloy it also counts how the atoms share the space.", "Our own script averages the atoms' charges, and gives any maximum of the density on a bond between two like atoms of a non-metal or metalloid to those atoms.", "Electrons between the atoms, as in an electride, count as an atom's unless the density has a maximum there.", "The values leave out spin–orbit coupling.", "The remaining notes are on the crystal's structure and ground state.", "A partly filled 5f shell has several states in r²SCAN, and a calculation can end in one that is up to 0.1 eV per atom above the lowest, with another gap and another ranking of the magnetic orders. In our tests, r²SCAN's volumes for metals with moments on uranium, plutonium or americium ran from 6% too small to 15% too large.", "The ground state's moments on neptunium and plutonium are the spins alone, without the orbital moments that spin–orbit coupling brings. The real moments on neptunium and plutonium, and their order, may be quite different, and in many such metals they vanish.", "DFT can miss strong correlation in the 5f bands of neptunium and plutonium, so the real states at the Fermi level may be quite different.", "r²SCAN can give a metal moments that are too large, or that the real one lacks, and can choose the wrong order."], "values": {"mean_charges_e": {"Np": 2.25, "Pu": 2.0, "N": -1.42}, "charges_of_unlike_sites_e": {"N1": -1.41, "N2": -1.46, "N3": -1.37}, "mean_basin_volumes_Å3": {"Np": 16.6, "Pu": 19.4, "N": 13.5}}, "structure": {"cell": {"a": 12.167, "b": 3.877, "c": 6.531, "beta": 96.91}, "sites": [["Np", "4i", 0.1301, 0, 0.4065], ["Pu", "4i", 0.3641, 0, 0.1306], ["N", "4i", 0.058, 0, 0.6945], ["N", "4i", 0.1782, 0, 0.1007], ["N", "4i", 0.3206, 0, 0.464]], "relaxed_in": "r²SCAN", "starting_structure": "a calculated one from the Alexandria database"}, "ground_state": {"method": "r²SCAN", "program": "our DFT code", "energy_above_hull_meV_per_atom": 88, "magnetic_order": "ferromagnetic"}, "run_times": {"this_property": ["Our DFT code, r²SCAN single point with Bader charges (10 atoms, 640 k-points, spin-polarised): 96 s on 16 vCPUs (Intel Xeon)."]}}